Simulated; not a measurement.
{"formula": "NbFe2Pt", "space_group": "P4/mmm", "property": "optical response and colour of a metal", "method": {"name": "r²SCAN", "program": "dft", "known_error": "In our tests on 21 metals, its reflectance near 633 nm missed the measured one by 4 percentage points in the median, but by 19 to 28 in copper, TiN and AuAl₂, and in an earlier test by 38 in VN."}, "notes": ["The spectrum is that of independent particles, without local fields or spin–orbit coupling. The free electrons' damping isn't calculated, but taken as 0.1 eV. The transitions between bands are smeared by 0.1 eV, and their lifetimes, which would smooth peaks and dips, are left out.", "A reflectance is a flat surface's at normal incidence, and the colour is that of its mirror reflection in daylight. They and ε are means over polarisations. The film is free-standing and has that mean ε, and the sunlight is AM1.5G. The sphere is far smaller than the wavelength, and a value for a range is a mean over photon energy.", "These are the figures of the magnetic order that is given, and can change much with that order. The plasma energy and colour can be far off if the moments are false.", "The lowest plasmon is taken as the first energy at which ε₁ rises through zero with an ε₂ under 2, or under 5 if that zero is sharp. The strongest peak of energy loss can lie far higher. Over 8 eV ε₁ often grazes zero, so the plasmon can be many eV wide, and another zero could have counted. Its energy hasn't been tested against measurement.", "The remaining notes are on the crystal's structure and ground state.", "r²SCAN puts the magnetic metals Cr, Fe and Co too low in energy beside many of their compounds, so one that has been made can seem unstable, most of all where that element is among its competing phases.", "r²SCAN can give a metal moments that are too large, or that the real one lacks, and can choose the wrong order."], "values": {"unscreened_plasma_energy_of_free_electrons_eV": 4.24, "polarisation_of_plasmon_and_onset": "none, as they are those of the mean ε", "lowest_plasmon_eV": 12.94, "interband_onset_eV": null, "reflectance_percent": {"450 nm": 61, "550 nm": 62, "633 nm": 61, "650 nm": 61}, "permittivity_at_633_nm": {"ε1": 13, "ε2": 41}, "interband_ε2": {"0.5 eV": 35, "0.75 eV": 32, "1 eV": 29, "1.25 eV": 25, "1.5 eV": 29, "2 eV": 40, "3 eV": 28, "5 eV": 7.3}, "colour_CIELAB": {"L*": 83, "a*": -1, "b*": 1, "C*": 1}, "sunlight_absorbed_by_an_opaque_piece_percent": 40, "daylight_through_a_10_nm_film_percent": 10, "width_of_hyperbolic_range_eV": 0.0, "absorption_of_a_small_sphere_in_water_um2_per_um3": {"400 to 700 nm": 7.7, "700 to 1350 nm": 3.0}, "mean_interband_ε2_from_800_to_2500_nm": 30}, "structure": {"cell": {"a": 3.853, "c": 3.734}, "sites": [["Nb", "1a", 0, 0, 0], ["Fe", "2e", 0, 0.5, 0.5], ["Pt", "1c", 0.5, 0.5, 0]], "relaxed_in": "r²SCAN", "starting_structure": "a calculated one from the Alexandria database"}, "ground_state": {"method": "r²SCAN", "program": "dft", "energy_above_hull_meV_per_atom": 159, "magnetic_order": "ferrimagnetic"}, "notes_on_the_results": {"notes": ["The free electrons' plasma energy is 4.24 eV (4.2 across c and 4.3 along c). The mean ε₁ first rises through zero at 0.73 eV, but with an ε₂ of 37 that is too damped to count as a plasmon. The lowest zero that is sharp, or has little loss, is the plasmon at 12.94 eV.", "Up to 8 eV, the mean ε₂ of the transitions between bands has local peaks of 37 at 0.6 eV and 40 at 2.0 eV. It is already over 1 at 0.3 eV, the lowest energy that is looked at, so no onset is given. A clear window, in which it stays under 1 just above the plasmon, is looked for only where the plasmon lies under 5 eV.", "The absorption of a small sphere of it in water has no strong, clear peak between 0.5 and 5 eV, but rises to 68 μm² per μm³ by 5 eV. The sphere's plasmon needs ε₁ near −3.5 and a small ε₂.", "From 2.27 eV to 2.75 eV, ε₁ is negative for one polarisation and positive for another. But to count as hyperbolic it has to be larger in size than ε₂ in both, and no such range is 0.05 eV wide. Within that stretch it comes nearest at 2.55 eV, where ε is −3.3 + 31i across c and 4.0 + 37i along c."]}, "run_times": {"this_property": ["r²SCAN single point with independent-particle optics (4 atoms, 3,920 k-points, 1,960-point k-mesh for the optics, 71 bands, k·p interpolation between the k-points, spin-polarised): 55 s on 4 vCPUs (AMD EPYC)."]}}